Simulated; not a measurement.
{"series": "Core levels of the products of the adsorption of the β-diketones on β-Si₃N₄(0001) with 6.0 NH₂ and 6.0 NH per nm²", "what_changes": "the end groups", "about": "These values are gathered from the members' own records, and the series may have further members that aren't given here. A pair of members is compared in the methods that have both. The methods disagree on it if two put it in opposite orders, each by more than any stated margin, and it's otherwise too close to tell if one is within that margin. Signs are counted likewise. A percentage is null where the mean size is within the margin. Agreement between methods doesn't show that they're right.", "quantities": [{"quantity": "O 1s binding energy from the clean face's vacuum level, in eV", "methods_and_checks": ["Plane-wave PAW DFT in VASP 6.6.1, as the difference of total energies with and without a core hole, corrected on a surface for the hole's periodic images. Each functional takes the same structure, which r²SCAN+rVV10 in our DFT code relaxed, mostly from a learned potential's proposal. Each element's binding energies are tied to one measured line, so the functionals' agreement on their size shows little, and it's their changes between members that test them. The runs have a frozen core, and on our test molecules r²SCAN's 2p shifts of Al, Si, P and S were on average 6 to 7% larger than all-electron PySCF's, by up to 0.6 eV, and some metals' were off by as large a share or more. A small shift whose initial- and final-state parts nearly cancel can be off by a larger one. A member with unlike atoms of an element gives the sort that its note names. Unless the quantity names an element, that atom can be of another element from one member to the next, as the one that binds comes first. Outside metals each face has its own zero, its vacuum level, so a change of binding energy between faces includes that of their potentials, and spectra wouldn't show it as it stands. Members can differ in their site and coverage, and their own records have the known errors."], "members": [{"member": "Hacac", "note": "1s of O in C5H7O2 (which has no bond to the surface), bonded to C; its sort is unchecked against measurements", "r²SCAN": 534.61, "HSE06": 534.5, "PBEsol": 534.72}, {"member": "Htfac", "note": "1s of O in C5H4F3O2 (which has no bond to the surface), bonded to C; its sort is unchecked against measurements", "r²SCAN": 534.99, "HSE06": 534.9, "PBEsol": 535.08}, {"member": "Hhfac", "note": "1s of O in C5HF6O2 (which has no bond to the surface), bonded to C; its sort is unchecked against measurements", "r²SCAN": 535.14, "HSE06": 535.04, "PBEsol": 535.18}], "agreement": {"margin": 0.1, "all methods": {"on_each_member's_sign": {"agree": 3, "disagree": 0}, "on_each_pair's_order": {"agree": 2, "disagree": 0, "too_close_to_tell": 1}}, "HSE06 against r²SCAN": {"on_each_member's_sign": {"agree": 3, "disagree": 0}, "on_each_pair's_order": {"agree": 3, "disagree": 0}, "mean_difference": -0.1, "mean_absolute_difference_as_percent_of_the_mean_size": 0.0, "mean_absolute_difference_in_changes_between_members_as_percent_of_their_mean_size": 3.8}, "PBEsol against r²SCAN": {"on_each_member's_sign": {"agree": 3, "disagree": 0}, "on_each_pair's_order": {"agree": 2, "disagree": 0, "too_close_to_tell": 1}, "mean_difference": 0.08, "mean_absolute_difference_as_percent_of_the_mean_size": 0.0, "mean_absolute_difference_in_changes_between_members_as_percent_of_their_mean_size": 13.2}}}, {"quantity": "shift of the named atom's line from the free molecule's, in eV", "methods_and_checks": ["Plane-wave PAW DFT in VASP 6.6.1, as the difference of total energies with and without a core hole, corrected on a surface for the hole's periodic images. Each functional takes the same structure, which r²SCAN+rVV10 in our DFT code relaxed, mostly from a learned potential's proposal. Each element's binding energies are tied to one measured line, so the functionals' agreement on their size shows little, and it's their changes between members that test them. The runs have a frozen core, and on our test molecules r²SCAN's 2p shifts of Al, Si, P and S were on average 6 to 7% larger than all-electron PySCF's, by up to 0.6 eV, and some metals' were off by as large a share or more. A small shift whose initial- and final-state parts nearly cancel can be off by a larger one. A member with unlike atoms of an element gives the sort that its note names. Unless the quantity names an element, that atom can be of another element from one member to the next, as the one that binds comes first. Outside metals each face has its own zero, its vacuum level, so a change of binding energy between faces includes that of their potentials, and spectra wouldn't show it as it stands. Members can differ in their site and coverage, and their own records have the known errors."], "members": [{"member": "Hacac", "note": "1s of O in C5H7O2 (which has no bond to the surface), bonded to C; counted from free Hacac's O bonded to C; its sort is unchecked against measurements", "r²SCAN": -2.6, "HSE06": -2.69, "PBEsol": -2.61}, {"member": "Htfac", "note": "1s of F in C5H4F3O2 (which has no bond to the surface), bonded to C; counted from free Htfac's F bonded to C; its sort is unchecked against measurements", "r²SCAN": -2.14, "HSE06": -2.17, "PBEsol": -2.16}, {"member": "Hhfac", "note": "1s of F in C5HF6O2 (which has no bond to the surface), bonded to C; counted from free Hhfac's F bonded to C (the mean of 6 such atoms, at 694.49 eV in r²SCAN, which lie from 694.41 to 694.63); its sort is unchecked against measurements", "r²SCAN": -2.47, "HSE06": -2.49, "PBEsol": -2.46}], "agreement": {"margin": 0.1, "all methods": {"on_each_member's_sign": {"agree": 3, "disagree": 0}, "on_each_pair's_order": {"agree": 3, "disagree": 0}}, "HSE06 against r²SCAN": {"on_each_member's_sign": {"agree": 3, "disagree": 0}, "on_each_pair's_order": {"agree": 3, "disagree": 0}, "mean_difference": -0.0467, "mean_absolute_difference_as_percent_of_the_mean_size": 1.9, "mean_absolute_difference_in_changes_between_members_as_percent_of_their_mean_size": 15.2}, "PBEsol against r²SCAN": {"on_each_member's_sign": {"agree": 3, "disagree": 0}, "on_each_pair's_order": {"agree": 3, "disagree": 0}, "mean_difference": -0.00667, "mean_absolute_difference_as_percent_of_the_mean_size": 0.6, "mean_absolute_difference_in_changes_between_members_as_percent_of_their_mean_size": 6.5}}}, {"quantity": "C 1s binding energy from the clean face's vacuum level, in eV", "methods_and_checks": ["Plane-wave PAW DFT in VASP 6.6.1, as the difference of total energies with and without a core hole, corrected on a surface for the hole's periodic images. Each functional takes the same structure, which r²SCAN+rVV10 in our DFT code relaxed, mostly from a learned potential's proposal. Each element's binding energies are tied to one measured line, so the functionals' agreement on their size shows little, and it's their changes between members that test them. The runs have a frozen core, and on our test molecules r²SCAN's 2p shifts of Al, Si, P and S were on average 6 to 7% larger than all-electron PySCF's, by up to 0.6 eV, and some metals' were off by as large a share or more. A small shift whose initial- and final-state parts nearly cancel can be off by a larger one. A member with unlike atoms of an element gives the sort that its note names. Unless the quantity names an element, that atom can be of another element from one member to the next, as the one that binds comes first. Outside metals each face has its own zero, its vacuum level, so a change of binding energy between faces includes that of their potentials, and spectra wouldn't show it as it stands. Members can differ in their site and coverage, and their own records have the known errors."], "members": [{"member": "Hacac", "note": "1s of C in C5H7O2 (which has no bond to the surface), bonded to O and 2 C; its sort is unchecked against measurements", "r²SCAN": 290.47, "HSE06": 290.62, "PBEsol": 290.45}, {"member": "Htfac", "note": "1s of C in C5H4F3O2 (which has no bond to the surface), bonded to O and 2 C; its sort is unchecked against measurements", "r²SCAN": 290.82, "HSE06": 291.0, "PBEsol": 290.78}, {"member": "Hhfac", "note": "1s of C in C5HF6O2 (which has no bond to the surface), bonded to O and 2 C; its own record has a doubt; its sort is unchecked against measurements. Its energy was slow to settle, probably as electrons drifted into a level that the hole pulls down, so every functional's value may include some or all of that transfer. Its values, but for PBEsol's, are from a second start, which stops sooner, with less transfer of electrons, and where a transfer is real the first may be the better.", "r²SCAN": 291.01, "HSE06": 291.21, "PBEsol": 290.91}], "agreement": {"margin": 0.1, "all methods": {"on_each_member's_sign": {"agree": 3, "disagree": 0}, "on_each_pair's_order": {"agree": 3, "disagree": 0}}, "HSE06 against r²SCAN": {"on_each_member's_sign": {"agree": 3, "disagree": 0}, "on_each_pair's_order": {"agree": 3, "disagree": 0}, "mean_difference": 0.177, "mean_absolute_difference_as_percent_of_the_mean_size": 0.1, "mean_absolute_difference_in_changes_between_members_as_percent_of_their_mean_size": 9.3}, "PBEsol against r²SCAN": {"on_each_member's_sign": {"agree": 3, "disagree": 0}, "on_each_pair's_order": {"agree": 3, "disagree": 0}, "mean_difference": -0.0533, "mean_absolute_difference_as_percent_of_the_mean_size": 0.0, "mean_absolute_difference_in_changes_between_members_as_percent_of_their_mean_size": 14.8}}}, {"quantity": "shift from the substrate's own line, of a surface atom that the species has changed, in eV", "methods_and_checks": ["Plane-wave PAW DFT in VASP 6.6.1, as the difference of total energies with and without a core hole, corrected on a surface for the hole's periodic images. Each functional takes the same structure, which r²SCAN+rVV10 in our DFT code relaxed, mostly from a learned potential's proposal. Each element's binding energies are tied to one measured line, so the functionals' agreement on their size shows little, and it's their changes between members that test them. The runs have a frozen core, and on our test molecules r²SCAN's 2p shifts of Al, Si, P and S were on average 6 to 7% larger than all-electron PySCF's, by up to 0.6 eV, and some metals' were off by as large a share or more. A small shift whose initial- and final-state parts nearly cancel can be off by a larger one. A member with unlike atoms of an element gives the sort that its note names. Unless the quantity names an element, that atom can be of another element from one member to the next, as the one that binds comes first. Outside metals each face has its own zero, its vacuum level, so a change of binding energy between faces includes that of their potentials, and spectra wouldn't show it as it stands. Members can differ in their site and coverage, and their own records have the known errors."], "members": [{"member": "Hacac", "note": "1s of surface N bonded to 3 H and Si; its sort is unchecked against measurements", "r²SCAN": 3.27, "HSE06": 3.29, "PBEsol": 3.04}, {"member": "Htfac", "note": "1s of surface N bonded to 3 H and Si; its sort is unchecked against measurements", "r²SCAN": 3.59, "HSE06": 3.63, "PBEsol": 3.34}, {"member": "Hhfac", "note": "1s of surface N bonded to 3 H and Si; its sort is unchecked against measurements", "r²SCAN": 3.72, "HSE06": 3.75, "PBEsol": 3.46}], "agreement": {"margin": 0.1, "all methods": {"on_each_member's_sign": {"agree": 3, "disagree": 0}, "on_each_pair's_order": {"agree": 3, "disagree": 0}}, "HSE06 against r²SCAN": {"on_each_member's_sign": {"agree": 3, "disagree": 0}, "on_each_pair's_order": {"agree": 3, "disagree": 0}, "mean_difference": 0.03, "mean_absolute_difference_as_percent_of_the_mean_size": 0.9, "mean_absolute_difference_in_changes_between_members_as_percent_of_their_mean_size": 4.4}, "PBEsol against r²SCAN": {"on_each_member's_sign": {"agree": 3, "disagree": 0}, "on_each_pair's_order": {"agree": 3, "disagree": 0}, "mean_difference": -0.247, "mean_absolute_difference_as_percent_of_the_mean_size": 7.0, "mean_absolute_difference_in_changes_between_members_as_percent_of_their_mean_size": 6.7}}}, {"quantity": "F 1s binding energy from the clean face's vacuum level, in eV", "methods_and_checks": ["Plane-wave PAW DFT in VASP 6.6.1, as the difference of total energies with and without a core hole, corrected on a surface for the hole's periodic images. Each functional takes the same structure, which r²SCAN+rVV10 in our DFT code relaxed, mostly from a learned potential's proposal. Each element's binding energies are tied to one measured line, so the functionals' agreement on their size shows little, and it's their changes between members that test them. The runs have a frozen core, and on our test molecules r²SCAN's 2p shifts of Al, Si, P and S were on average 6 to 7% larger than all-electron PySCF's, by up to 0.6 eV, and some metals' were off by as large a share or more. A small shift whose initial- and final-state parts nearly cancel can be off by a larger one. A member with unlike atoms of an element gives the sort that its note names. Unless the quantity names an element, that atom can be of another element from one member to the next, as the one that binds comes first. Outside metals each face has its own zero, its vacuum level, so a change of binding energy between faces includes that of their potentials, and spectra wouldn't show it as it stands. Members can differ in their site and coverage, and their own records have the known errors."], "members": [{"member": "Htfac", "note": "1s of F in C5H4F3O2 (which has no bond to the surface), bonded to C; its sort is unchecked against measurements", "r²SCAN": 691.83, "HSE06": 691.84, "PBEsol": 691.79}, {"member": "Hhfac", "note": "1s of F in C5HF6O2 (which has no bond to the surface), bonded to C; its sort is unchecked against measurements", "r²SCAN": 692.02, "HSE06": 692.04, "PBEsol": 691.99}], "agreement": {"margin": 0.1, "all methods": {"on_each_member's_sign": {"agree": 2, "disagree": 0}, "on_each_pair's_order": {"agree": 1, "disagree": 0}}, "HSE06 against r²SCAN": {"on_each_member's_sign": {"agree": 2, "disagree": 0}, "on_each_pair's_order": {"agree": 1, "disagree": 0}, "mean_difference": 0.015, "mean_absolute_difference_as_percent_of_the_mean_size": 0.0, "mean_absolute_difference_in_changes_between_members_as_percent_of_their_mean_size": 5.3}, "PBEsol against r²SCAN": {"on_each_member's_sign": {"agree": 2, "disagree": 0}, "on_each_pair's_order": {"agree": 1, "disagree": 0}, "mean_difference": -0.035, "mean_absolute_difference_as_percent_of_the_mean_size": 0.0, "mean_absolute_difference_in_changes_between_members_as_percent_of_their_mean_size": 5.3}}}]}